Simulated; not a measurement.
{"material": "amorphous Sb₁₃Te₄₉Se₃₈", "family": "selector and phase-change alloys", "design": {"base": "Te", "second": "Se", "second_percent": 38, "third": "Sb", "third_percent": 13, "fourth": null, "fourth_percent": 0}, "nominal_atomic_percent": {"Sb": 13.0, "Se": 38.0, "Te": 49.0}, "method": "One cell of this glass. A learned potential (a NEP) made a melt of about 100 atoms at 1400 K. The DFT code then cooled it on r²SCAN+rVV10's own forces, from 1200 to 300 K at 14 K/ps under 0.3 GPa, at Γ, with large-core PAW datasets, a cutoff of 300 eV, a smearing of 0.15 eV, steps of 10 fs and a loose convergence of the electrons. It then relaxed the atoms and the volume at 0 K, with its usual datasets. One cell's values scatter about the glass's. The load was chosen to bring six trial glasses near their measured densities when a learned potential cooled them. So fast a quench leaves more disorder than a real glass has, and the composition may really crystallise or unmix. The DFT code calculated the cells in r²SCAN+rVV10 at Γ, without spin. A cell counts as relaxed if no force is over 0.15 eV/Å. A learned potential proposes how the ions follow a strain or a field, and directions in which it slides are pinned. That can leave one cell's modulus a fifth too high. The moduli are Voigt's averages, an upper bound. Neighbours are counted within 0.4 Å of the sum of their covalent radii but not across four-membered rings, and their means are over the atoms. The mean bond length averages each kind of bond's median. The formation energy is from the elements' crystals, in the same build and at the same cutoff but on their own k-meshes, with no correction. The electrons' responses are plain r²SCAN's. ε∞ and the Born charges are by perturbation theory, on a shifted 2×2×2 mesh. The spectrum is the DFT code's, of independent electrons on a 2×2×2 mesh, with the empty bands raised by HSE06's shift. Tauc's line is fitted where α is 100,000 to 400,000 per cm. The index is at 1550 nm, from that spectrum alone. The index leaves out the defects' absorption, below the Tauc gap or under 0.25 eV in r²SCAN. From that cut up to the foot of the range of Tauc's fit, or to 0.2 eV above the cut if that is higher, ε₂ is capped by a curve of Tauc's form, (1 − cut/E)², which is scaled to meet the spectrum there, so that ε₂ falls to zero with no step. That shape is a choice. The cut, and the share of ε₂ that the cap keeps, are the whole glass's. A nearly gapless cell's index can be a fifth from the others'. In plain r²SCAN this cell's gap is 1.02 eV at Γ, but 0.86 eV on the spectrum's mesh, so a gap at Γ overstates its band gap.", "check_against_measurements": "None of these values has been checked against measurements.", "atoms_in_the_cell": {"Sb": 14, "Se": 39, "Te": 50}, "density_g_per_cm3": 5.161, "youngs_modulus_gpa": null, "mean_coordination": 2.175, "mean_bond_length_angstrom": 2.664, "formation_energy_ev_per_atom": 0.021, "static_dielectric_constant": 19.482, "refractive_index": 3.468, "tauc_gap_ev": 1.063, "bulk_modulus_gpa": null, "shear_modulus_gpa": null, "electronic_dielectric_constant": 11.558, "hse06_gap_between_levels_at_gamma_ev": 1.439, "failures": [], "structure_relaxed_by_dft": {"cubic_cell_side_angstrom": 15.315, "positions_angstrom": {"Sb": [[13.488, 8.312, 12.55], [14.124, 1.555, 0.546], [10.614, 14.148, 12.259], [5.069, 3.769, 9.189], [7.223, 11.715, 2.74], [9.291, 8.646, 7.895], [9.233, 3.944, 11.36], [4.286, 9.627, 2.361], [2.989, 13.281, 1.652], [4.576, 13.046, 6.492], [0.63, 7.96, 9.95], [10.807, 12.824, 8.594], [12.684, 8.889, 5.896], [12.469, 2.718, 12.634]], "Se": [[14.738, 4.19, 10.967], [11.118, 12.032, 0.333], [9.985, 1.803, 12.734], [14.389, 14.278, 8.015], [11.784, 9.283, 8.333], [6.248, 2.365, 11.101], [4.297, 0.473, 13.792], [13.282, 12.203, 8.222], [8.901, 10.128, 1.648], [1.843, 15.096, 3.184], [7.922, 14.533, 7.358], [14.45, 9.93, 10.714], [1.172, 3.168, 7.962], [6.908, 5.608, 4.262], [11.219, 15.052, 9.919], [3.779, 0.64, 7.308], [9.111, 8.721, 11.277], [1.24, 0.702, 0.014], [6.41, 6.581, 6.383], [8.128, 13.921, 11.537], [10.296, 1.825, 1.72], [8.42, 5.42, 13.303], [14.191, 10.018, 14.364], [15.059, 9.561, 6.904], [11.575, 11.757, 11.512], [0.459, 7.022, 12.407], [6.314, 7.447, 0.791], [9.697, 8.601, 5.307], [2.483, 6.28, 6.859], [10.997, 3.63, 0.42], [11.621, 4.976, 11.775], [3.143, 11.626, 3.694], [2.307, 11.894, 7.14], [8.558, 13.863, 2.083], [10.261, 3.169, 5.136], [5.44, 11.372, 0.772], [0.813, 12.052, 0.823], [6.58, 6.004, 9.853], [12.62, 13.908, 0.266]], "Te": [[6.39, 10.839, 6.834], [14.283, 13.583, 2.126], [12.318, 5.675, 7.706], [3.295, 8.992, 10.01], [0.842, 9.036, 4.672], [4.537, 6.011, 2.014], [8.247, 1.559, 8.337], [5.178, 14.336, 8.921], [4.962, 2.903, 13.239], [10.314, 14.326, 6.196], [13.716, 5.99, 15.231], [13.948, 7.171, 2.381], [1.949, 9.072, 0.817], [9.681, 5.93, 8.554], [4.31, 7.987, 6.331], [13.321, 0.212, 4.484], [12.223, 11.359, 4.495], [0.279, 14.324, 5.644], [0.93, 6.283, 4.729], [4.204, 4.046, 4.944], [2.884, 6.6, 15.18], [7.745, 0.385, 3.816], [3.47, 11.608, 10.873], [0.55, 0.584, 12.849], [7.717, 2.439, 2.008], [6.094, 6.043, 12.381], [7.287, 11.729, 9.348], [1.816, 3.564, 11.906], [15.191, 13.224, 12.434], [6.735, 9.682, 11.117], [6.975, 12.763, 13.527], [1.831, 2.529, 5.65], [4.51, 0.063, 3.742], [9.64, 11.356, 5.508], [1.4, 12.901, 9.315], [14.286, 2.445, 3.189], [11.792, 5.84, 3.729], [2.096, 11.953, 13.376], [3.297, 5.494, 10.609], [4.463, 2.599, 2.585], [7.783, 3.068, 6.126], [10.069, 5.723, 1.656], [10.274, 10.181, 13.029], [0.232, 3.973, 0.086], [12.596, 10.023, 1.036], [7.803, 8.06, 2.873], [13.675, 1.96, 10.146], [2.732, 1.642, 9.514], [11.831, 3.026, 7.128], [6.39, 14.951, 15.051]]}}, "notes_on_the_results": {"why_null": "Values of youngs_modulus_gpa, bulk_modulus_gpa and shear_modulus_gpa that aren't known to be sound are left out."}, "run_times": ["melt and quench on a learned NEP in LAMMPS, and an anneal on PET-MAD-S 1.6, of which only 4 hot melts are used here, 6 runs (97 to 103 atoms): 679 to 1,114 s each on 4 vCPUs (AMD EPYC, Intel Xeon).", "r²SCAN+rVV10 dynamics in the DFT code, for one of a quench's four stages, 16 runs (97 to 103 atoms): 183 to 313 s each on one H100.", "r²SCAN+rVV10 relaxation, 4 runs (97 to 103 atoms): 122 to 639 s each on 8 vCPUs (AMD EPYC).", "r²SCAN optical spectrum and HSE06 levels in the DFT code, 4 runs (97 to 103 atoms): 123 to 235 s each on 16 vCPUs (AMD EPYC).", "r²SCAN+rVV10 elastic constants in the DFT code, with the ions' moves proposed by the learned potential PET-MAD-S 1.6, 4 runs (97 to 103 atoms): 244 to 605 s each on 16 vCPUs (AMD EPYC, Intel Xeon).", "r²SCAN response to a field in the DFT code, 3 runs (97 to 103 atoms): 24 to 33 s each on one H100.", "r²SCAN+rVV10 force constants in the DFT code, along moves proposed by the learned potential PET-MAD-S 1.6, 3 runs (97 to 103 atoms): 136 to 209 s each on 16 vCPUs (AMD EPYC)."]}